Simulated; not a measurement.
{"title": "P(SiH₃)₃(g) + Cl* → P(SiH₃)₂* + SiH₃Cl(g), at a surface Ge atom on Cl-covered Ge(001)-2×1", "sort": "exchange with a surface group", "process": "epitaxy on Ge from the vapour, or its doping, pretreatment or contamination", "equation": "P(SiH₃)₃(g) + Cl* → P(SiH₃)₂* + SiH₃Cl(g)", "surface": "Cl-covered Ge(001)-2×1: rows of dimers, eight to a cell. Each dangling bond bears Cl. The site is a surface Ge atom. In the equation, * marks a group on the surface.", "molecules": ["trisilylphosphine"], "series": [{"series": "exchange with a surface group, as the reaction changes (crystal: Ge; face: (001)-2×1; cover of the other sites: Cl; at a surface Ge atom)", "what_changes": "the reaction", "here": "P(SiH₃)₃(g) + Cl* → P(SiH₃)₂* + SiH₃Cl(g)"}, {"series": "exchange with a surface group, as the crystal changes (reaction: P(SiH₃)₃(g) + Cl* → P(SiH₃)₂* + SiH₃Cl(g); face: (001)-2×1; cover of the other sites: Cl)", "what_changes": "the crystal", "here": "Ge, at a surface Ge atom"}, {"series": "exchange with a surface group, as the face changes (reaction: P(SiH₃)₃(g) + Cl* → P(SiH₃)₂* + SiH₃Cl(g); crystal: Ge; cover of the other sites: Cl; at a surface Ge atom)", "what_changes": "the face", "here": "(001)-2×1"}, {"series": "exchange with a surface group, as the site's atoms change (reaction: P(SiH₃)₃(g) + Cl* → P(SiH₃)₂* + SiH₃Cl(g); crystal: Ge; face: (001)-2×1; cover of the other sites: Cl)", "what_changes": "the site's atoms", "here": "at a surface Ge atom"}], "method": {"slab": "The slab has 7 atomic layers, and was built at the bulk's r²SCAN+rVV10 lattice constants. Its lowest two layers are held, as is the underside's ending of H. The top's reconstruction and cover were chosen, and weren't tested against others. For this record DFT relaxed all but the 64 held atoms of the slab's 160 (Ge₁₁₂H₃₂Cl₁₆), in a periodic cell of 16.00 by 16.00 Å at 90° (2.56 nm²) that is 30 Å high.", "dft": "Plane-wave PAW DFT in our DFT code, with a cutoff of 510 eV (around which the plane waves fade out), the single k-point (0.25, 0.25), Gaussian smearing of 0.02 eV and a dipole correction. Each gas is one molecule in a box, at the same cutoff. Structures were converged on r²SCAN+rVV10's own forces, to 0.03 eV/Å unless a doubt says otherwise, by our optimiser, in which a learned potential only chooses the next point. Each energy is then a single point with a search for lower electronic states, magnetic ones included. The values in HSE06-D3(BJ), rev-vdW-DF2, RPBE and ωB97M-V are such single points on r²SCAN+rVV10's structures, and not those methods' own minima or saddles. RPBE has no dispersion term, so can put a state that dispersion binds, as it does a large adsorbed molecule, far too high.", "search": "Paths were searched with the potential PET-MAD (PET-MAD-S 1.6, learned from r²SCAN without spin), with D3(BJ) added. From 1 choice of reacting atoms it relaxed 430 poses with the bonds half made, tried to climb from 55 of them to saddles, and drove the bonds from 40 other starts, and found 44 paths, repeats included. 3 of the lowest paths were then tried in DFT. The record gives one that runs downhill from the gas if there is one, and otherwise the lowest, preferring those without side reactions. Each saddle has a negative curvature in DFT, and was followed down on both sides. A lower path, or another reaction altogether, may exist. Any barrier between the gas and the path's start wasn't searched for in DFT.", "clusters": "A value “on a cluster” is the slab's in ωB97M-V, plus the named method's less ωB97M-V's on H18ClGe4PSi3, which is cut from each structure around the reacting atoms, with H on its 9 cut bonds. A gas is its own cluster. Those runs are our DFT code's, all-electron and scalar-relativistic, with the functionals in x2c-TZVPPall with added diffuse functions, and with no counterpoise correction. CCSD(T) is on restricted Hartree–Fock orbitals, with a frozen core and frozen natural orbitals, in x2c-TZVPPall, and MP2 adds the step to x2c-QZVPPall with diffuse functions, without extrapolating. Whatever the cluster leaves out, such as most of a molecule's binding by dispersion, stays the hybrid's. As a test of the cut, the change from r²SCAN+rVV10 to ωB97M-V in the barrier differs by 0.17 eV between cluster and slab, or 27% of that value.", "zero_point_terms": "They are harmonic, from the vibrations of 18 atoms at and around the reacting bonds, with all the others held. Each is for r²SCAN+rVV10's own states, and needn't suit a method whose value is between others.", "warnings": "The optimiser's points go through the program's interface for dynamics, which can warn of a trajectory's energy whenever the search jumps to an unrelated structure. A real change of electronic state at a given structure shows against its single point, and is then listed as a doubt."}, "known_errors": ["This sort of step hasn't been checked against measurements. Where 17 of our saddles' energies from the gas were set against experiments, mostly for small molecules on silicon and metals, r²SCAN+rVV10 was off by 0.38 eV on average (70% of their mean size), and too low in 16. On the same structures the error was 0.30 eV (55%) in rev-vdW-DF2, 0.28 eV (51%) in RPBE.", "In 94 random steps of this kind, a second search with two to four times the tries found a path more than 0.1 eV lower, or one with no barrier, in 6, where barriers averaged 1.0 eV. Six slower ones hadn't ended, and neither search can find a mechanism that wasn't among its routes.", "On our structures, mostly of non-metals, VASP's single points repeated 133 of r²SCAN+rVV10's barriers to 0.008 eV on average (1% of their mean size), and 159 reaction energies to 0.012 eV (1%). A finer k-mesh moved such values by under 0.01 eV on average (under 1%), and by 0.17 eV at most.", "Energies are electronic ones, extrapolated to no smearing, with no zero-point, thermal or entropy terms and no spin–orbit coupling. They hold for this slab and coverage, and the slab's size wasn't varied for this case."], "doubts": ["Some of these results are doubtful; see the notes after them."], "reacting_bonds": {"site_and_mechanism": "the two bonds swap partners", "bonds_to_form": ["P161–Ge11", "Si162–Cl159"], "bonds_to_break": ["P161–Si162", "Ge11–Cl159"]}, "outcome": "Two saddles were found on the path.", "values": [{"quantity": "barrier", "definition": "The energy of saddle 2 less that of the path's start. It's the path's largest rise from a minimum to a later saddle.", "eV": {"r²SCAN+rVV10": 0.64, "CCSD(T) on a cluster": 0.55, "HSE06-D3(BJ)": 0.49, "rev-vdW-DF2": 0.67, "RPBE": 1.64, "ωB97M-V": 0.57}, "agreement": "The slab's 4 methods with dispersion span 0.18 eV, or 28% of r²SCAN+rVV10's value.", "zero_point_term_to_add_eV": {"r²SCAN+rVV10": 0.03}}, {"quantity": "saddle's energy from the gas", "definition": "The energy of saddle 2 less that of the reactants apart. It's negative where the saddle lies below the gas's level.", "eV": {"r²SCAN+rVV10": 0.28, "CCSD(T) on a cluster": 0.07, "HSE06-D3(BJ)": -0.03, "rev-vdW-DF2": 0.32, "RPBE": 2.4, "ωB97M-V": 0.06}, "agreement": "The slab's 4 methods with dispersion lie on both sides of zero, and span 0.35 eV, or 125% of r²SCAN+rVV10's value. RPBE, without dispersion, has the same sign as r²SCAN+rVV10.", "zero_point_term_to_add_eV": {"r²SCAN+rVV10": 0.08}}, {"quantity": "reverse barrier", "definition": "The energy of saddle 2 less that of the path's end. It's the largest such rise on the way back from the path's end.", "eV": {"r²SCAN+rVV10": 0.68, "CCSD(T) on a cluster": 0.88, "HSE06-D3(BJ)": 0.65, "rev-vdW-DF2": 0.63, "RPBE": 0.64, "ωB97M-V": 0.84}, "agreement": "The slab's 4 methods with dispersion span 0.21 eV, or 31% of r²SCAN+rVV10's value.", "zero_point_term_to_add_eV": {"r²SCAN+rVV10": -0.01}}, {"quantity": "largest rise", "definition": "Each method's own largest rise from one state to a later one, between the reactants and the products, among the states that it calculated. In r²SCAN+rVV10 it's from the path's start to saddle 2.", "eV": {"r²SCAN+rVV10": 0.64, "CCSD(T) on a cluster": 0.55, "HSE06-D3(BJ)": 0.49, "rev-vdW-DF2": 0.67, "RPBE": 2.4, "ωB97M-V": 0.57}, "agreement": "The slab's 4 methods with dispersion span 0.18 eV, or 28% of r²SCAN+rVV10's value.", "zero_point_term_to_add_eV": {"r²SCAN+rVV10": 0.03}}, {"quantity": "adsorption energy", "definition": "The energy of the path's start less that of the reactants apart. It's negative where the gas binds, before it reacts. Only places near the reacting sites were searched.", "eV": {"r²SCAN+rVV10": -0.36, "CCSD(T) on a cluster": -0.48, "HSE06-D3(BJ)": -0.52, "rev-vdW-DF2": -0.35, "RPBE": 0.76, "ωB97M-V": -0.51}, "agreement": "The slab's 4 methods with dispersion agree on the sign, and span 0.17 eV, or 47% of r²SCAN+rVV10's value. RPBE, without dispersion, has the opposite sign to r²SCAN+rVV10.", "zero_point_term_to_add_eV": {"r²SCAN+rVV10": 0.04}}, {"quantity": "reaction energy", "definition": "The energy of the products apart less that of the reactants apart. It's negative where the step releases energy. The surface after was relaxed from this path's end, and may not be in its lowest form.", "eV": {"r²SCAN+rVV10": -0.56, "CCSD(T) on a cluster": -0.83, "HSE06-D3(BJ)": -0.73, "rev-vdW-DF2": -0.52, "RPBE": 0.43, "ωB97M-V": -0.76}, "agreement": "The slab's 4 methods with dispersion agree on the sign, and span 0.24 eV, or 43% of r²SCAN+rVV10's value. RPBE, without dispersion, has the opposite sign to r²SCAN+rVV10.", "zero_point_term_to_add_eV": {"r²SCAN+rVV10": 0.04}}, {"quantity": "reaction energy before anything leaves", "definition": "The energy of the path's end less that of the reactants apart.", "eV": {"r²SCAN+rVV10": -0.4, "CCSD(T) on a cluster": -0.8, "HSE06-D3(BJ)": -0.68, "rev-vdW-DF2": -0.31, "RPBE": 1.75, "ωB97M-V": -0.78}, "agreement": "The slab's 4 methods with dispersion agree on the sign, and span 0.47 eV, or 118% of r²SCAN+rVV10's value. RPBE, without dispersion, has the opposite sign to r²SCAN+rVV10.", "zero_point_term_to_add_eV": {"r²SCAN+rVV10": 0.09}}, {"quantity": "desorption energy of what leaves", "definition": "The energy of the products apart less that of the path's end. It includes the surface's relaxation afterwards, and no barrier to it was searched for.", "eV": {"r²SCAN+rVV10": -0.16, "CCSD(T) on a cluster": -0.02, "HSE06-D3(BJ)": -0.05, "rev-vdW-DF2": -0.22, "RPBE": -1.32, "ωB97M-V": 0.02}, "agreement": "The slab's 4 methods with dispersion lie on both sides of zero, and span 0.24 eV, or 150% of r²SCAN+rVV10's value. RPBE, without dispersion, has the same sign as r²SCAN+rVV10.", "zero_point_term_to_add_eV": {"r²SCAN+rVV10": -0.05}}], "rate_constants": {"about": "log₁₀ of rates in s⁻¹ over one saddle at one site, by harmonic transition-state theory. Each takes its method's energies, and r²SCAN+rVV10's quantum vibrations of the atoms that the zero-point terms cover, with those under 50 cm⁻¹ raised to that. The spread is that of the methods with dispersion. It isn't the whole error, since tunnelling, other paths, anharmonic motion and the other atoms' entropy are left out. None is given where a barrier is too low for the theory, or from a molecule that the method binds by under 3kT. They haven't been checked against measurements, and aren't rates of growth or etching.", "tables": [{"of": "From the gas over saddle 2. It's for a free site and an ideal gas at 1 Torr, and holds while adsorbed molecules mostly desorb again. None is given where they would mostly fill the site.", "rates": [{"celsius": 300, "log10_per_second": {"r²SCAN+rVV10": -4.9, "CCSD(T) on a cluster": -3.0, "HSE06-D3(BJ)": -2.1, "rev-vdW-DF2": -5.2, "RPBE": -23.5, "ωB97M-V": -2.9}, "spread_in_decades": 3.1}, {"celsius": 400, "log10_per_second": {"r²SCAN+rVV10": -4.3, "CCSD(T) on a cluster": -2.8, "HSE06-D3(BJ)": -2.0, "rev-vdW-DF2": -4.6, "RPBE": -20.2, "ωB97M-V": -2.7}, "spread_in_decades": 2.6}, {"celsius": 500, "log10_per_second": {"r²SCAN+rVV10": -3.9, "CCSD(T) on a cluster": -2.6, "HSE06-D3(BJ)": -1.9, "rev-vdW-DF2": -4.2, "RPBE": -17.7, "ωB97M-V": -2.5}, "spread_in_decades": 2.3}]}, {"of": "From the path's start over saddle 2. The molecule can desorb instead, so this doesn't rank gases by how readily they react.", "rates": [{"celsius": 300, "log10_per_second": {"r²SCAN+rVV10": 5.1, "CCSD(T) on a cluster": 5.8, "HSE06-D3(BJ)": 6.4, "rev-vdW-DF2": 4.8, "RPBE": null, "ωB97M-V": 5.7}, "spread_in_decades": 1.6}, {"celsius": 400, "log10_per_second": {"r²SCAN+rVV10": 5.9, "CCSD(T) on a cluster": 6.6, "HSE06-D3(BJ)": 7.0, "rev-vdW-DF2": 5.7, "RPBE": null, "ωB97M-V": 6.5}, "spread_in_decades": 1.3}, {"celsius": 500, "log10_per_second": {"r²SCAN+rVV10": 6.6, "CCSD(T) on a cluster": 7.1, "HSE06-D3(BJ)": 7.5, "rev-vdW-DF2": 6.3, "RPBE": null, "ωB97M-V": 7.0}, "spread_in_decades": 1.2}]}]}, "states": {"about": "All of these are r²SCAN+rVV10's, unless a key names another method. An atom's number is its place in the cell, and a bonded neighbour is any atom within about 1.3 times the sum of the covalent radii, which at a saddle can be a mere contact. Energies count from the surface before the step, with any arriving gas far away. An imaginary wavenumber is from DFT's curvature along a direction that the optimiser's model gave, so its size is a lower limit. Stiff vibrations are the harmonic ones above 1300 cm⁻¹, of the atoms around the reacting bonds alone. Bader's charges are left out where their basins were doubtful, and on a slab with covalent bonds between like atoms, where their signs can mislead. Löwdin's are on another scale, and are too positive by the electrons that their orbitals miss, as their mean shows. A slab's gap and edges are those of the whole thin slab at its k-points, surface states and underside included, so they aren't the material's own. Those points omit Γ, so they can overstate even the slab's gap, and serve only to compare states. Where a molecule has no bound empty level, its LUMO is a state of its box. The dipole is the whole cell's, and is positive where its positive end is on top.", "in_order": [{"state": "the surface before the step", "is": "a minimum", "lengths_Å": {"Ge11–Cl159": 2.15}, "bonded_neighbours_Å": {"Ge11": "Cl159 2.15, Ge23 2.45, Ge27 2.45, Ge12 2.52", "Cl159": "Ge11 2.15"}, "loewdin_charges_e": {"Ge11": 0.32, "Cl159": -0.19, "mean of all atoms": 0.03}, "gap_eV": {"r²SCAN+rVV10": 1.75, "HSE06-D3(BJ)": 2.15}, "band_edges_from_the_vacuum_eV": {"r²SCAN+rVV10": {"highest_filled": -6.6, "lowest_empty": -4.85}, "HSE06-D3(BJ)": {"highest_filled": -6.86, "lowest_empty": -4.71}}, "dipole_e_Å": -2.04}, {"state": "the arriving gas", "is": "a molecule of Si₃PH₉", "lengths_Å": {"P161–Si162": 2.25}, "bonded_neighbours_Å": {"P161": "Si162 2.25, Si170 2.25, Si166 2.25", "Si162": "H165 1.48, H163 1.48, H164 1.49, P161 2.25"}, "loewdin_charges_e": {"P161": -0.25, "Si162": 0.53, "mean of all atoms": 0.05}, "homo_lumo_gap_eV": {"r²SCAN+rVV10": 5.89, "HSE06-D3(BJ)": 6.32}}, {"state": "the path's start", "is": "a minimum", "energy_eV": -0.36, "lengths_Å": {"P161–Ge11": 3.97, "Si162–Cl159": 3.45, "P161–Si162": 2.26, "Ge11–Cl159": 2.16}, "bonded_neighbours_Å": {"Ge11": "Cl159 2.16, Ge27 2.45, Ge23 2.45, Ge12 2.58", "Cl159": "Ge11 2.16", "P161": "Si166 2.25, Si170 2.25, Si162 2.26", "Si162": "H163 1.48, H164 1.49, H165 1.49, P161 2.26"}, "loewdin_charges_e": {"Ge11": 0.32, "Cl159": -0.19, "P161": -0.28, "Si162": 0.52, "mean of all atoms": 0.03}, "gap_eV": {"r²SCAN+rVV10": 1.74, "HSE06-D3(BJ)": 2.14}, "dipole_e_Å": -1.9}, {"state": "saddle 1", "is": "a saddle", "energy_eV": -0.09, "lengths_Å": {"P161–Ge11": 2.59, "Si162–Cl159": 3.73, "P161–Si162": 2.27, "Ge11–Cl159": 2.41}, "angles_deg": {"Si162–P161–Ge11": 104, "Cl159–Ge11–P161": 78, "P161–Si162–Cl159": 57, "Ge11–Cl159–Si162": 74}, "imaginary_wavenumber_per_cm": 44, "bonded_neighbours_Å": {"Ge11": "Cl159 2.41, Ge23 2.47, Ge27 2.50, Ge12 2.62, P161 2.59", "Cl159": "Ge11 2.41", "P161": "Si162 2.27, Si170 2.28, Si166 2.28, Ge11 2.59", "Si162": "H163 1.47, H165 1.48, H164 1.48, P161 2.27"}, "loewdin_charges_e": {"Ge11": 0.25, "Cl159": -0.35, "P161": -0.1, "Si162": 0.55, "mean of all atoms": 0.03}, "gap_eV": {"r²SCAN+rVV10": 1.4, "HSE06-D3(BJ)": 1.8}, "dipole_e_Å": -1.3}, {"state": "intermediate 1", "is": "a minimum", "energy_eV": -0.3, "lengths_Å": {"P161–Ge11": 2.39, "Si162–Cl159": 3.74, "P161–Si162": 2.27, "Ge11–Cl159": 3.34}, "other_bonds_since_the_reactants": "Ge27–Cl159 formed"}, {"state": "saddle 2", "is": "a saddle", "energy_eV": 0.28, "lengths_Å": {"P161–Ge11": 2.35, "Si162–Cl159": 2.43, "P161–Si162": 2.44, "Ge11–Cl159": 3.48}, "angles_deg": {"Si162–P161–Ge11": 123, "Cl159–Ge11–P161": 60, "P161–Si162–Cl159": 78, "Ge11–Cl159–Si162": 89}, "imaginary_wavenumber_per_cm": 193, "bonded_neighbours_Å": {"Ge11": "P161 2.35, Ge23 2.45, Ge27 2.46, Ge12 2.51", "Cl159": "Si162 2.43", "P161": "Si166 2.27, Si170 2.28, Si162 2.44, Ge11 2.35", "Si162": "H165 1.48, H163 1.48, H164 1.50, Cl159 2.43, P161 2.44"}, "loewdin_charges_e": {"Ge11": 0.11, "Cl159": -0.41, "P161": -0.04, "Si162": 0.61, "mean of all atoms": 0.03}, "gap_eV": {"r²SCAN+rVV10": 1.73, "HSE06-D3(BJ)": 2.14}, "dipole_e_Å": -1.59}, {"state": "the path's end", "is": "a minimum", "energy_eV": -0.4, "lengths_Å": {"P161–Ge11": 2.31, "Si162–Cl159": 2.08, "P161–Si162": 3.53, "Ge11–Cl159": 4.08}, "bonded_neighbours_Å": {"Ge11": "P161 2.31, Ge27 2.47, Ge23 2.47, Ge12 2.50", "Cl159": "Si162 2.08", "P161": "Si170 2.25, Si166 2.26, Ge11 2.31", "Si162": "H165 1.47, H164 1.47, H163 1.48, Cl159 2.08"}, "loewdin_charges_e": {"Ge11": 0.11, "Cl159": -0.26, "P161": -0.17, "Si162": 0.76, "mean of all atoms": 0.03}, "gap_eV": {"r²SCAN+rVV10": 1.74, "HSE06-D3(BJ)": 2.14}, "dipole_e_Å": -1.52}, {"state": "the surface after the step", "is": "a minimum", "lengths_Å": {"P161–Ge11": 2.29}, "stiff_vibrations_per_cm": [2178, 2190, 2220, 2238, 2246, 2248], "bonded_neighbours_Å": {"Ge11": "P161 2.29, Ge27 2.46, Ge12 2.49, Ge23 2.49", "P161": "Si170 2.24, Si166 2.26, Ge11 2.29"}, "loewdin_charges_e": {"Ge11": 0.1, "P161": -0.16, "mean of all atoms": 0.03}, "gap_eV": {"r²SCAN+rVV10": 1.75, "HSE06-D3(BJ)": 2.15}, "band_edges_from_the_vacuum_eV": {"r²SCAN+rVV10": {"highest_filled": -6.39, "lowest_empty": -4.64}, "HSE06-D3(BJ)": {"highest_filled": -6.64, "lowest_empty": -4.49}}, "dipole_e_Å": -1.74}, {"state": "the leaving gas", "is": "a molecule of SiH₃Cl", "lengths_Å": {"Si162–Cl159": 2.05}, "stiff_vibrations_per_cm": [2248, 2257, 2257], "bonded_neighbours_Å": {"Cl159": "Si162 2.05", "Si162": "H163 1.48, H164 1.48, H165 1.48, Cl159 2.05"}, "loewdin_charges_e": {"Cl159": -0.26, "Si162": 0.8, "mean of all atoms": 0.06}, "homo_lumo_gap_eV": {"r²SCAN+rVV10": 7.31, "HSE06-D3(BJ)": 7.88}}]}, "structures": {"about": "Positions in Å of the reacting groups and the atoms that hold them, with the vacuum along +z. The slab is periodic in its plane, so two bonded atoms may be printed a cell apart. The minima and saddles are r²SCAN+rVV10's.", "the path's start": "Ge11 8.70 8.01 15.35; Ge12 11.29 8.01 15.35; Ge23 8.11 6.00 14.08; Ge27 8.11 10.00 14.05; Cl159 7.40 8.08 17.08; P161 9.99 6.61 18.84; Si162 9.97 8.83 19.26; H163 8.76 9.23 20.01; H164 11.18 9.23 20.03; H165 9.98 9.56 17.97; Si166 11.65 6.06 20.26; H167 11.49 6.72 21.58; H168 11.62 4.59 20.45; H169 12.95 6.47 19.67; Si170 8.32 6.02 20.23; H171 8.42 6.70 21.55; H172 7.02 6.36 19.61; H173 8.40 4.55 20.44", "saddle 1": "Ge11 8.60 7.97 15.57; Ge12 11.21 8.02 15.36; Ge23 8.08 6.01 14.16; Ge27 8.15 9.94 14.09; Cl159 6.43 8.69 16.35; P161 8.67 7.33 18.08; Si162 8.80 9.32 19.16; H163 7.46 9.92 19.23; H164 9.30 9.00 20.52; H165 9.79 10.14 18.44; Si166 9.98 6.15 19.53; H167 9.17 6.22 20.77; H168 10.14 4.75 19.09; H169 11.27 6.84 19.73; Si170 6.61 6.54 18.63; H171 5.88 7.64 19.28; H172 5.95 6.01 17.42; H173 6.85 5.45 19.61", "saddle 2": "Ge11 8.80 7.96 15.43; Ge12 11.30 8.00 15.30; Ge23 8.13 5.99 14.13; Ge27 8.08 9.96 14.19; Cl159 5.97 9.72 16.43; P161 7.99 7.76 17.63; Si162 6.69 9.50 18.74; H163 5.65 8.55 19.19; H164 7.77 9.50 19.78; H165 6.19 10.89 18.82; Si166 9.44 6.92 19.16; H167 8.53 6.33 20.17; H168 10.32 5.89 18.57; H169 10.19 8.06 19.73; Si170 6.33 6.21 17.49; H171 5.09 6.99 17.37; H172 6.50 5.40 16.27; H173 6.38 5.42 18.74", "the path's end": "Ge11 8.85 7.97 15.50; Ge12 11.34 8.01 15.29; Ge23 8.13 5.99 14.20; Ge27 8.12 9.95 14.21; Cl159 5.85 10.31 16.99; P161 8.25 8.05 17.73; Si162 5.83 10.25 19.07; H163 5.69 8.84 19.48; H164 7.10 10.82 19.55; H165 4.67 11.04 19.52; Si166 9.54 6.51 18.77; H167 8.61 5.68 19.57; H168 10.30 5.67 17.82; H169 10.45 7.24 19.68; Si170 6.46 6.75 17.32; H171 5.70 7.47 16.27; H172 6.80 5.44 16.72; H173 5.69 6.54 18.57"}, "notes_on_the_results": {"doubts": ["The products apart lie below the path's end, so the surface or the molecule has rearranged, and the desorption energy is no plain binding energy."]}, "run_times": ["relaxations with the learned potential PET-MAD and D3(BJ) (160 atoms): 22 s on 8 vCPUs (AMD EPYC).", "search for the step's paths with the learned potential PET-MAD and D3(BJ) (173 atoms): 9,243 s on 16 vCPUs (Intel Xeon).", "r²SCAN+rVV10 relaxation in our DFT code, with the learned potential PET-MAD choosing the steps, 5 runs (160 to 173 atoms): 137 to 763 s each on 16 vCPUs (AMD EPYC, Intel Xeon).", "r²SCAN+rVV10 single point in our DFT code, with a search for lower electronic states, 10 runs (160 to 173 atoms): 268 to 476 s each on 16 vCPUs (AMD EPYC, Intel Xeon).", "r²SCAN+rVV10 relaxation of a molecule in our DFT code, with the learned potential PET-MAD choosing the steps, 2 runs (5 to 13 atoms): 33 to 35 s each on 8 vCPUs (AMD EPYC, Intel Xeon).", "r²SCAN+rVV10 single point of a molecule in our DFT code, with a search for lower electronic states, 2 runs (5 to 13 atoms): 14 to 25 s each on 8 vCPUs (AMD EPYC).", "r²SCAN+rVV10 search for saddles and their ends in our DFT code, with the learned potential PET-MAD choosing the steps (173 atoms): 3,707 s on 16 vCPUs (AMD EPYC).", "rev-vdW-DF2 single point of a molecule in our DFT code, with a search for lower electronic states, 2 runs (5 to 13 atoms): 19 to 52 s each on 8 vCPUs (AMD EPYC, Intel Xeon).", "RPBE single point of a molecule in our DFT code, with a search for lower electronic states, 2 runs (5 to 13 atoms): 13 to 14 s each on 8 vCPUs (AMD EPYC, Intel Xeon).", "HSE06-D3(BJ) single point of a molecule in our DFT code, with a search for lower electronic states, 2 runs (5 to 13 atoms): 27 to 56 s each on 8 vCPUs (AMD EPYC, Intel Xeon).", "ωB97M-V single point of a molecule in our DFT code, with a search for lower electronic states, 2 runs (5 to 13 atoms): 92 to 120 s each on 8 vCPUs (AMD EPYC, Intel Xeon).", "rev-vdW-DF2 single point in our DFT code, with a search for lower electronic states (160 atoms): 165 s on 16 vCPUs (AMD EPYC).", "RPBE single point in our DFT code, with a search for lower electronic states (160 atoms): 162 s on 16 vCPUs (AMD EPYC).", "HSE06-D3(BJ) single point in our DFT code, with a search for lower electronic states (160 atoms): 41 s on one H200.", "ωB97M-V single point in our DFT code, with a search for lower electronic states (160 atoms): 142 s on one H200.", "rev-vdW-DF2 single points on 5 structures in our DFT code, with a search for lower electronic states (173 atoms): 4,143 s on 16 vCPUs (Intel Xeon).", "RPBE single points on 5 structures in our DFT code, with a search for lower electronic states (173 atoms): 3,170 s on 16 vCPUs (Intel Xeon).", "HSE06-D3(BJ) single points on 5 structures in our DFT code, with a search for lower electronic states (173 atoms): 223 s on one H100.", "ωB97M-V single points on 5 structures in our DFT code, with a search for lower electronic states (173 atoms): 737 s on one H100.", "r²SCAN+rVV10 force constants by finite differences in our DFT code, 6 runs (160 to 173 atoms): 816 to 12,878 s each on 16 vCPUs (AMD EPYC, Intel Xeon).", "r²SCAN+rVV10 force constants by finite differences in our DFT code, 2 runs (5 to 13 atoms): 171 to 356 s each on 8 vCPUs (AMD EPYC, Intel Xeon).", "single points of a molecule or a capped cluster in HSE06-D3(BJ), ωB97M-V, r²SCAN+rVV10, in a triple-zeta basis, in our DFT code, 8 runs (5 to 27 atoms): 4 to 42 s each on 8 vCPUs (AMD EPYC, AMD EPYC 9755, Intel Xeon 6975P-C).", "CCSD(T) of a molecule or a capped cluster in a triple-zeta basis, with MP2 in a quadruple-zeta one, in our DFT code (14 atoms): 52 s on 16 vCPUs (AMD EPYC).", "CCSD(T) of a molecule or a capped cluster in a triple-zeta basis, with MP2 in a quadruple-zeta one, in our DFT code, 2 runs (5 to 13 atoms): 8 to 51 s each on 8 vCPUs (AMD EPYC, AMD EPYC 9755).", "CCSD(T) of a molecule or a capped cluster in a triple-zeta basis, with MP2 in a quadruple-zeta one, in our DFT code, 5 runs (22 to 27 atoms): 111 to 599 s each on 32 vCPUs (AMD EPYC, Intel Xeon)."]}